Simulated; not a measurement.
{"formula": "Ba2AmOsO6", "space_group": "Fm-3m", "property": "Bader charges", "method": {"name": "r²SCAN, with Bader's analysis of the density", "program": "our DFT code", "known_error": "In our tests on over 100 crystals, our DFT code's and VASP's mean charges of an element differed by 0.01 e in the median, and by about 0.3 e at most, in perchlorates, where our DFT code's match a calculation with all the electrons."}, "notes": ["A Bader charge is not an oxidation state: in a salt it's usually smaller, and in an alloy it also counts how the atoms share the space.", "Our own script averages the atoms' charges, and gives any maximum of the density on a bond between two like atoms of a non-metal or metalloid to those atoms.", "Electrons between the atoms, as in an electride, count as an atom's unless the density has a maximum there.", "The values leave out spin–orbit coupling.", "The remaining notes are on the crystal's structure and ground state.", "Nearly all the compounds of Am from which the hull is built are copies of like elements' compounds, so a missing competing phase is likelier than usual.", "A partly filled 5f shell has several states in r²SCAN, and a calculation can end in one that is up to 0.1 eV per atom above the lowest, with another gap and another ranking of the magnetic orders. In our tests against measurement, r²SCAN bound trivalent americium too weakly, by about 0.8 eV for each Am atom, and tetravalent by 0.4. So it can make americium divalent where it really isn't.", "The ground state's moments on americium are the spins alone, without the orbital moments that spin–orbit coupling brings. In trivalent americium, the usual kind, the orbital moment cancels the spin, so americium may really have no moment.", "r²SCAN puts the filled 5f levels of americium too high and the empty ones too low, which can close a gap, and then makes its magnetic order unreliable.", "Without a U, r²SCAN can turn an insulating oxide or halide with moments into a metal.", "The magnetic orders were compared without spin–orbit coupling, which is strong on Os, and can change which is lowest.", "r²SCAN can give a metal moments that are too large, or that the real one lacks, and can choose the wrong order."], "caution": "The crystal's structure or ground state is in some doubt; see the notes after the results.", "structure": {"cell": {"a": 8.467}, "sites": [["Ba", "8c", 0.25, 0.25, 0.25], ["Am", "4a", 0, 0, 0], ["Os", "4b", 0.5, 0.5, 0.5], ["O", "24e", 0.267, 0, 0]], "relaxed_in": "r²SCAN", "starting_structure": "a guess, made by putting other elements into another crystal's structure, with its cell estimated from like compounds, by learned potentials and a fit to DFT's volumes"}, "values": {"mean_charges_e": {"Ba": 1.58, "Am": 2.09, "Os": 2.26, "O": -1.25}, "mean_basin_volumes_Å3": {"Ba": 23.1, "Am": 15.9, "Os": 10.8, "O": 13.1}}, "ground_state": {"method": "r²SCAN", "program": "our DFT code", "energy_above_hull_meV_per_atom": 0, "magnetic_order": "ferrimagnetic"}, "notes_on_the_results": {"notes": ["The remaining notes are on the crystal's structure and ground state.", "A distortion to a lower symmetry strains the crystal by up to 1.1% and shifts atoms by up to 0.02 Å, which is averaged out in the structure that is given.", "Spin–orbit coupling takes the ground state's density of states at the Fermi level from 0.08 to 0.12 per eV per atom."]}, "run_times": {"this_property": ["Our DFT code, r²SCAN single point with Bader charges (10 atoms, 600 k-points, spin-polarised): 41 s on 16 vCPUs (Intel Xeon)."]}}